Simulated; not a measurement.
{"formula": "Ba2Rh2In3", "space_group": "C2/m", "property": "electric field gradients and quadrupole couplings", "method": {"name": "r²SCAN", "program": "dft", "known_error": "In our tests on 74 crystals, 83 quadrupole couplings of various elements lay typically 10% from the measured ones, and within 25% four times in five, though small ones can be far off."}, "notes": ["The gradients are for atoms at rest. Vzz is the tensor's principal value of largest size. A coupling is the size of eQVzz/h, for the isotope's tabulated quadrupole moment Q (Stone, IAEA, INDC(NDS)-0833, 2021). A site's number counts its element's sites in the structure's order.", "Spin–orbit coupling is left out, which can move the gradients at and beside In. In our tests it moved some heavy elements' by next to nothing, and Bi's in Bi₂Se₃ by over half."], "caution": "Some of these results are doubtful; see the notes after them.", "structure": {"cell": {"a": 11.587, "b": 4.377, "c": 8.278, "beta": 118.2}, "sites": [["Ba", "4i", 0.3603, 0, 0.2335], ["Rh", "4i", 0.3826, 0, 0.7914], ["In", "2a", 0, 0, 0], ["In", "4i", 0.1492, 0, 0.4385]], "relaxed_in": "r²SCAN", "starting_structure": "a calculated one from the Alexandria database"}, "values": {"sites": {"Ba": {"Vzz_1e21_V_per_m2": -12.4, "asymmetry": 0.31, "isotope": "137Ba", "quadrupole_coupling_size_MHz": 70.9, "highest_NQR_line_MHz": 36.0}, "Rh": {"Vzz_1e21_V_per_m2": 8.67, "asymmetry": 0.88}, "In1": {"Vzz_1e21_V_per_m2": 20.2, "asymmetry": 0.76, "Vzz_axis": "at 83° to its shortest bond (to Rh)", "isotope": "115In", "quadrupole_coupling_size_MHz": 377, "highest_NQR_line_MHz": 59.9}, "In2": {"Vzz_1e21_V_per_m2": 9.94, "asymmetry": 0.6, "Vzz_axis": "at 72° to its shortest bond (to Rh)", "isotope": "115In", "quadrupole_coupling_size_MHz": 186, "highest_NQR_line_MHz": 30.0}}}, "ground_state": {"method": "r²SCAN", "program": "dft", "energy_above_hull_meV_per_atom": 12, "magnetic_order": "none"}, "notes_on_the_results": {"notes": ["By Löwdin's projections, In1's p orbital along the axis of Vzz holds 0.59 electrons, and the two across it 0.75 each on average; In2's p orbital along the axis of Vzz holds 0.64 electrons, and the two across it 0.70 each on average. These counts move charge from anions to cations, so they compare only between sites with like neighbours, and to about 0.03 electron. In our tests an imbalance of under 0.2 electron followed the gradient poorly.", "At Ba and Rh, a coarser mesh of k-points may change the gradient by up to a quarter, or by 0.04 × 10²¹ V/m² where it is small.", "Where the asymmetry is near 1, Vzz's sign and axis say little."]}, "run_times": {"this_property": ["r²SCAN single point with electric field gradients, 2 runs (7 atoms): 16 s (1,080 k-points) and 31 s (2,304 k-points) on 16 vCPUs (AMD EPYC).", "r²SCAN single point (7 atoms, 480 k-points): 8 s on 16 vCPUs (AMD EPYC).", "Together these used 15 vCPU-minutes."]}}